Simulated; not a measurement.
{"defect": "a regular Si atom, as a place where a carrier may trap itself", "place": "4.9 Å into the amorphous SiO₂ from interface 2, Si(001) under SiO₂", "stack": "SiO₂ on Si(001) (model 2)", "series": ["regular sites of one stack as traps, in a stack of SiO₂ on Si(001) (model 2)"], "model": "The clean cell has 257 atoms and is 12.2 × 12.2 Å in the plane. It repeats 18 Å of Si and 12 Å of amorphous SiO₂, with no vacuum. In the plane the Si has r²SCAN's lattice constant (a = 5.444 Å). The film is one small, fully bonded network of about 2.2 g/cm³, which stands in for the glass. The channel's atoms with one, two and three bonds to O number 5, 4 and 3 at interface 1, and 3, 4 and 5 at interface 2. The cell is one of 48 networks that were annealed by switching bonds under a model of springs, with six H atoms on chosen sorts of site. The learned potential PET-MAD relaxed the lowest, and r²SCAN chose among eight for a low energy, a clean gap, a small field in the channel and a usual density. The cell was aged until 47 anneals and pushes with PET-MAD proposed nothing that r²SCAN put 0.01 eV lower. r²SCAN then relaxed its atoms and its period. A real interface has many local structures, and this is only one.", "method": "Plane-wave PAW DFT in our DFT code, with waves that fade out about a cutoff of 510 eV and end at 561, the one k-point (¼, ¼, ¼) and 0.01 eV of Gaussian smearing. The meta-GGA r²SCAN and the screened hybrid HSE06 each relaxed all the atoms, at a fixed lattice. The learned potential PET-MAD, which knows no charge, relaxed 38 starts near this site and proposed 8 forms. Rough neutral single points, and then the relaxed states' orbitals, suggested which charges could be stable with the Fermi level between about -1.6 and 2.7 eV on HSE06's scale below. No charge past ±4 was tried, nor past ±2 in a cell that differs from the clean one only by an O atom or an added H. r²SCAN relaxed the likeliest forms, and some that were built by rule, with the charge 0 or −1. In each charge that it held, it also relaxed any new form among the lowest two that another learned potential found from those forms and 32 or more distortions. That search had two rounds, whose starts and forms are counted together, repeats included. The second had more and other distortions, and handed up to twice as many forms to r²SCAN. HSE06 relaxed the lowest of them and further starts, with the charge 0 or −1. Each charge's lowest state was then solved again, in every functional, with a free spin and a search for lower electronic states. A charge counts only if it stays at the defect. Its periodic images are removed by this study's own solution of Komsa and Pasquarello's model, with a Gaussian charge and a fitted dipole between layers of calculated permittivity, lined up at the far atoms. As a check, HSE06 relaxed each state again in a cell of twice the area, without that search. A layer's band edges are calculated apart, in the same functional on a k-mesh, and lined up by the potential at its inner atoms. They are the bulk material's, and lack a thin layer's confinement, though a monolayer's are those of the lone sheet. A crystal's have r²SCAN's shift from spin–orbit coupling, which nothing else has, and a glass's lie in the tails of its bands. No energy has vibrations or temperature.", "known_errors": "Against 10 measured levels of dangling bonds at Si and SiC under SiO₂, HSE06 was 0.58 eV off on average (28% of the gap). That failed our check, as it did no better between like cases than predicting no change. On Si its +1/0 levels were on average 0.31 eV too low (28%), and its 0/−1 levels 0.13 eV too high (12%). On SiC those of a C adatom over a second-layer C, which may not be the measured centre, were 2.01 eV too high (62%). Against 46 measured levels of main-group defects in bulk crystals, placed in the middle of such stacks' channels, HSE06 gave a value for 43, and was 0.13 eV off on average (7% of the gap). That missed our marks, but beat predicting no change between like cases. Against 24 measured levels of transition metals placed likewise, HSE06 was 0.18 eV off on average (13% of the gap). That passed our check. Against 9 measured levels in insulators, which are less surely assigned, HSE06 gave a value for 7, and was 0.54 eV off on average (8% of the insulator's calculated gap), mostly too low. That missed our marks, but beat predicting no change between like cases. Against 36 measured valence offsets at insulators, HSE06 was 0.73 eV off on average (36% of their size), mostly too low. That missed our marks, but beat predicting no change between like cases. HSE06's isotropic hyperfine couplings were a median of 22% from 9 measured ones. That missed our marks, but beat predicting no change between like cases. This stack's HSE06 barrier for holes from Si into amorphous SiO₂, as a mean over its interfaces, is 0.73 eV (16%) under the median of 4 laboratories' measurements. This stack's HSE06 barrier for electrons from the valence edge of Si into amorphous SiO₂, as a mean over its interfaces, is 0.51 eV (12%) under the median of 2 laboratories' measurements. A 4×4 k-mesh moved r²SCAN's formation energies of seven defects by up to 0.03 eV (about 1%) in a stack on Si that is 12 Å wide, and a Si vacancy's by 0.18 eV (about 5%) in one of 11 Å. The search for forms had one round unless the method says two, and it can miss a lower one, above all in a glass. After one round, a harder search put some charge over 0.1 eV lower in r²SCAN in 18 of 70 random defects, by 0.55 eV on average (19% of those formation energies) and up to 1.3. After two, a third round did so in 8 of 50 others, by 0.47 eV on average (23% of those formation energies) and up to 1.0. A state with fewer than two unpaired electrons had our DFT code's light search for lower electronic states, and its standard one lowered none of 180 such states. In 139 defects, VASP's r²SCAN levels on the same structures differed by 0.02 eV on average (0.8% of the first layer's HSE06 gap).", "notes": ["The clean stack has this site as it stands, so the formation energies are only those of charging or reshaping it.", "None of the other charges that were tried gave HSE06 a deep level in that range. This cell can't show a shallow level.", "The defect may have further levels in its own layer's wider gap, since a charge whose orbital lies in the bands of Si can't be kept on it here."], "conventions": "Edges, levels and orbitals count from each functional's own valence edge of Si, where that layer comes nearest to the defect. A formation energy has the Fermi level there. Atoms keep their numbers in the clean stack. The near atoms' places count from the defect's centre, with z across the layers. Each is at its periodic image nearest that, so a bond may cross the cell's edge. An IAO charge is an atom's charge in our DFT code's intrinsic atomic orbitals.", "the_site_in_the_clean_stack_in_HSE06": {"atoms": [{"atom": "Si130", "bonds_angstrom": ["O 1.606", "O 1.614", "O 1.616", "O 1.629"], "bond_angles_degrees": [103.0, 105.3, 107.0, 109.5, 113.3, 118.9], "iao_charge": 1.86}]}, "band_edges_eV": {"HSE06": {"Si": {"valence": 0.0, "conduction": 1.13}, "amorphous SiO₂": {"valence": -3.73, "conduction": 3.74}}, "HISS": {"Si": {"valence": 0.0, "conduction": 1.41}, "amorphous SiO₂": {"valence": -4.23, "conduction": 4.31}}, "TASK": {"Si": {"valence": 0.0, "conduction": 1.0}, "amorphous SiO₂": {"valence": -3.53, "conduction": 4.97}}, "r²SCAN": {"Si": {"valence": 0.0, "conduction": 0.76}, "amorphous SiO₂": {"valence": -3.14, "conduction": 3.22}}, "G₀W₀ from HSE06, in the bulk crystal, on HSE06's scale, with no like correction to the defect's levels": {"known_error": "G₀W₀'s edges aren't shown to be better than the hybrids'. It has no vertex terms or vibrations, its gap of Si is 1.41 eV, or 26% over the 1.12 measured at room temperature, and a start from r²SCAN made seven crystals' gaps 6 to 15% narrower.", "Si": {"valence": -0.55, "conduction": 0.86}}}, "lowest held charges as the Fermi level rises through the gap of Si": {"HSE06": ["0"], "HISS": ["0"], "TASK": ["0"], "r²SCAN": ["0"]}, "charge_states": [{"charge": "0", "formation_energy_eV": {"HSE06": 0.0, "HISS": 0.0, "r²SCAN": 0.0}, "in_HSE06": {"net_spin_moment_mu_B": 0, "atoms": [{"atom": "Si130", "bonds_angstrom": {"O250": 1.606, "O253": 1.614, "O240": 1.616, "O194": 1.629}, "bond_angles_degrees": [102.9, 105.4, 107.0, 109.5, 113.3, 118.9], "iao_charge": 1.86, "iao_charge_in_the_clean_stack": 1.86}], "largest_move_of_a_host_atom_angstrom": {"within 5 Å": 0.0, "beyond": 0.0}, "included_correction_for_periodic_images_eV": 0.0, "near_atoms_angstrom": {"Si130": [0.0, 0.0, 0.0], "O250": [-1.52, -0.47, -0.24], "O253": [0.59, -0.9, 1.21], "O240": [0.99, -0.36, -1.23], "O194": [-0.08, 1.62, 0.19], "Si171": [2.5, -0.88, -1.48], "Si158": [-3.0, -0.71, 0.32], "Si125": [1.4, -1.21, 2.55], "Si176": [-0.9, 3.0, 0.41], "H141": [-1.78, 1.41, -2.58], "O239": [3.43, -0.6, -0.18], "O232": [2.28, 0.12, 2.84], "O196": [-3.07, -0.55, 1.95], "O252": [-0.44, 1.24, 3.5], "O204": [-2.4, 2.95, -0.2], "O186": [-0.96, 3.29, 2.0], "O178": [0.28, -1.3, 3.74]}}, "change of HSE06's formation energy in a cell of twice the area, eV": 0.0}], "charges_tried_and_not_held": {"HSE06": {"−1": "an electron lay in the stack's own empty states, wholly or in part"}, "r²SCAN": {"−1": "an electron lay in the stack's own empty states, wholly or in part"}}, "run_times": ["r²SCAN relaxation in our DFT code (257 atoms): 65 s on 16 vCPUs (AMD EPYC).", "search of the defect's forms with the learned potential PET-MAD, 2 runs (257 atoms): 145 to 183 s each on 16 vCPUs (Intel Xeon).", "r²SCAN single point with a search for lower states in our DFT code (257 atoms): 113 s on 16 vCPUs (AMD EPYC).", "r²SCAN rough single points on the proposed forms in our DFT code (257 atoms): 135 s on 16 vCPUs (Intel Xeon 6975P-C).", "r²SCAN relaxation in our DFT code, 2 runs (257 atoms): 10 to 22 s each on one H100.", "relaxations with a learned potential, and not DFT, 2 runs (257 atoms): 6 to 12 s each on one shared H100.", "r²SCAN single point with a search for lower states in our DFT code (257 atoms): 11 s on one H100.", "HSE06 relaxation in our DFT code (257 atoms): 22 s on one H200.", "HSE06 single point with a search for lower states in our DFT code (257 atoms): 37 s on one H200.", "HSE06 relaxation in our DFT code, 3 runs (257 to 514 atoms): 15 to 31 s each on one H100.", "HSE06 single point with a search for lower states in our DFT code (257 atoms): 34 s on one H100.", "HISS single point with a search for lower states in our DFT code (257 atoms): 48 s on one H100.", "HISS single point with a search for lower states in our DFT code (257 atoms): 46 s on one H200.", "TASK single point with a search for lower states in our DFT code (257 atoms): 12 s on one H100.", "TASK single point with a search for lower states in our DFT code (257 atoms): 122 s on 16 vCPUs (AMD EPYC).", "HSE06 relaxation in our DFT code (514 atoms): 777 s on 60 vCPUs (Intel Xeon)."]}